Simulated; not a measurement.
{"formula": "ZrZnIn", "space_group": "C2/m", "property": "electric field gradients and quadrupole couplings", "method": {"name": "r²SCAN", "program": "dft", "known_error": "In our tests on 74 crystals, 83 quadrupole couplings of various elements lay typically 10% from the measured ones, and within 25% four times in five, though small ones can be far off."}, "notes": ["The gradients are for atoms at rest. Vzz is the tensor's principal value of largest size. A coupling is the size of eQVzz/h, for the isotope's tabulated quadrupole moment Q (Stone, IAEA, INDC(NDS)-0833, 2021).", "Spin–orbit coupling is left out, which can move the gradients at and beside In. In our tests it moved some heavy elements' by next to nothing, and Bi's in Bi₂Se₃ by over half."], "caution": "Some of these results are doubtful; see the notes after them.", "values": {"sites": {"Zr": {"Vzz_1e21_V_per_m2": -4.09, "asymmetry": 0.16, "isotope": "91Zr", "quadrupole_coupling_size_MHz": 17.4, "highest_NQR_line_MHz": 5.2}, "Zn": {"Vzz_1e21_V_per_m2": 3.31, "asymmetry": 0.78, "isotope": "67Zn", "quadrupole_coupling_size_MHz": 9.76, "highest_NQR_line_MHz": 2.68}, "In": {"Vzz_1e21_V_per_m2": 10.7, "asymmetry": 0.64, "Vzz_axis": "along a", "isotope": "115In", "quadrupole_coupling_size_MHz": 199, "highest_NQR_line_MHz": 32.0}}}, "structure": {"cell": {"a": 10.51, "b": 4.127, "c": 6.896, "beta": 128.22}, "sites": [["Zr", "4i", 0.0723, 0, 0.3287], ["Zn", "4i", 0.357, 0, 0.3295], ["In", "4i", 0.3323, 0, 0.9051]], "relaxed_in": "r²SCAN", "starting_structure": "a calculated one from the Alexandria database"}, "ground_state": {"method": "r²SCAN", "program": "dft", "energy_above_hull_meV_per_atom": 41, "magnetic_order": "none"}, "notes_on_the_results": {"notes": ["By Löwdin's projections, In's p orbital along the axis of Vzz holds 0.81 electrons, and the two across it 1.00 each on average. These counts move charge from anions to cations, so they compare only between sites with like neighbours, and to about 0.03 electron. In our tests an imbalance of under 0.2 electron followed the gradient poorly.", "At Zr and Zn, a coarser mesh of k-points may change the gradient by up to a quarter, or by 0.04 × 10²¹ V/m² where it is small.", "The remaining notes are on the crystal's structure and ground state.", "Another structure of this formula, one from OQMD in space group Cmmm, lies 13 meV per atom below the crystal."]}, "run_times": {"this_property": ["r²SCAN single point with electric field gradients, 2 runs (6 atoms): 22 s (1,728 k-points) and 52 s (3,600 k-points) on 16 vCPUs (Intel Xeon).", "r²SCAN single point (6 atoms, 720 k-points): 15 s on 4 vCPUs (AMD EPYC).", "Together these used 21 vCPU-minutes."]}}